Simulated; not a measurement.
{"formula": "ZrAgZn17", "space_group": "R3m", "property": "plasma frequency and Fermi velocity", "method": {"name": "r²SCAN", "program": "The DFT code and BoltzTraP2 26.3.1", "known_error": "In our tests on 28 metals, its plasma frequencies missed the measured ones by 13% in the median and were mostly too high, most of all in the magnets Fe and FeSn, at 1.7 and 2.6 times the measured."}, "notes": ["BoltzTraP2 interpolated the bands from 1572 irreducible k-points. The sums over the Fermi surface are at 300 K, without spin–orbit coupling. The plasma frequency is Drude's, unscreened. All electrons are taken to have one mean free path λ, which isn't calculated. Correlations that make electrons heavier are left out."], "values": {"plasma_frequency_eV": 3.49, "rms_fermi_velocity_1e5_m_per_s": 5.59, "resistivity_times_mean_free_path_1e-16_ohm_m2": 24.8, "lowest_plasma_frequency_eV": 3.2, "highest_plasma_frequency_eV": 4.01, "resistivity_times_mean_free_path_along_best_axis_1e-16_ohm_m2": 19.3, "resistivity_times_mean_free_path_along_worst_axis_1e-16_ohm_m2": 28.9}, "structure": {"cell": {"a": 8.677, "c": 13.098}, "sites": [["Zr", "3a", 0, 0, -0.0001], ["Ag", "3a", 0, 0, 0.2597], ["Zn", "3a", 0, 0, 0.5732], ["Zn", "3a", 0, 0, 0.7701], ["Zn", "9b", 0.1629, 0.8371, 0.1577], ["Zn", "9b", 0.1669, 0.8331, 0.8452], ["Zn", "9b", 0.1685, 0.8315, 0.5096], ["Zn", "18c", 0.0238, 0.3475, 0.3379]], "relaxed_in": "r²SCAN", "starting_structure": "a calculated one from the Alexandria database"}, "ground_state": {"method": "r²SCAN", "program": "dft", "energy_above_hull_meV_per_atom": 26, "magnetic_order": "none"}, "notes_on_the_results": {"notes": ["The plasma frequency is 3.20 eV in the ab plane and 4.01 along c, with a root mean square of 3.49. On their own k-mesh, these sums have 0.22 states per eV and atom at the Fermi level.", "The resistivity times λ is 28.9 × 10⁻¹⁶ Ω m² in the ab plane and 19.3 along c, with a harmonic mean of 24.8."]}, "run_times": {"this_property": ["r²SCAN single point with band energies, 9 runs (19 atoms, 175 k-points): from 29 s (bands at 44 k-points) to 5.7 min (bands at 1,572 k-points) on 16 vCPUs, summing to 18 min.", "BoltzTraP2, band interpolation and Boltzmann transport, 5 runs (19 atoms, 6 bands): from 5 s (98 irreducible k-points) to 24 s (1,572 irreducible k-points) on 4 vCPUs (Intel Xeon), summing to 50 s.", "Together these used 4.9 vCPU-hours."]}}